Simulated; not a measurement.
{"formula": "Li6Si2O7", "space_group": "P-42_1m", "property": "refractive index and optical absorption", "method": {"name": "r²SCAN by independent particles, moved to HSE06's gap, without excitons, local fields, phonons or spin–orbit coupling", "program": "dft", "known_error": "In our tests on 54 crystals with direct gaps over 1.2 eV, it missed the refractive index measured below the gap by 3% on average, while Abbe numbers were about a quarter too high, and absorption near the edge was often only half the measured."}, "notes": ["The onsets share the error of HSE06's gap. In our tests on 19 crystals other than halides to which it gave over 6 eV, HSE06 missed the measured gap, mostly an edge of absorption, by 0.65 eV on average, and was usually too narrow.", "The remaining notes are on the crystal's structure and ground state.", "The gap in r²SCAN is typically 20 to 30% too narrow, by our tests."], "values": {"refractive_index_at_long_wavelengths": 1.58, "electronic_permittivity": 2.49, "refractive_index_at_589_nm": 1.59, "birefringence_at_long_wavelengths": 0.003, "birefringence_at_589_nm": 0.004, "abbe_number": 72, "onset_of_direct_absorption_at_1_per_μm_eV": 7.24, "onset_above_band_gap_eV": 0.52, "onset_of_direct_absorption_at_10_per_μm_eV": 7.95, "direct_absorption_at_589_nm_per_μm": 0, "efficiency_of_an_ideal_solar_cell_0.5_μm_thick_by_direct_absorption_percent": 0.0}, "structure": {"cell": {"a": 7.693, "c": 4.83}, "sites": [["Li", "4e", 0.1109, 0.6109, 0.1854], ["Li", "8f", 0.0827, 0.136, 0.2036], ["Si", "4e", 0.3558, 0.8558, 0.3212], ["O", "2c", 0, 0.5, 0.8157], ["O", "4e", 0.3692, 0.8692, 0.656], ["O", "8f", 0.0985, 0.1635, 0.7897]], "relaxed_in": "r²SCAN", "starting_structure": "a measured one from the Crystallography Open Database"}, "ground_state": {"method": "r²SCAN", "program": "dft", "energy_above_hull_meV_per_atom": 16, "magnetic_order": "none"}, "notes_on_the_results": {"notes": ["Every transition is moved up by 1.14 eV, which makes the least direct gap 6.91 eV, as in HSE06. The band gap in HSE06 is 6.71 eV, and without phonons nothing is absorbed between the two.", "The transition across r²SCAN's least direct gap, at Γ, is weak: its Kane energy 2|p|²/m is 0.11 eV, as a mean over polarisations (0.16 across c and 0.00 along c). That is summed over the 3 transitions within about 0.03 eV of the lowest. The first transition at that point whose mean Kane energy is 1 eV or more lies 0.36 eV higher.", "Direct absorption that is under 1 per μm, but can still matter in a thick piece, begins at the least direct gap of 6.91 eV.", "Some polarisation reaches 1 per μm at 7.21 eV, and at 7.49 eV all of them do, a spread of 0.28 eV. By axis, it is first reached at 7.49 eV across c and 7.21 eV along c.", "Up to 14 eV, the mean ε₂, smoothed, has peaks of 1.9 at 9.2 eV, 3.5 at 11.7 eV and 2.6 at 13.5 eV."]}, "run_times": {"this_property": ["HSE06 single point with band energies (30 atoms, 16 k-points, bands at 1 k-point): 25 s on 16 vCPUs (AMD EPYC).", "r²SCAN single point with independent-particle optics, 2 runs (30 atoms, 54 k-points): 14 s (1 k-point for the optics, 52 empty bands) and 4.0 min (76 empty bands) on 4 vCPUs (AMD EPYC).", "Together these used 24 vCPU-minutes."]}}